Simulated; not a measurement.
{"formula": "LaAg2Sn2", "space_group": "P2_1/m", "property": "Bader charges", "method": {"name": "r²SCAN, with Bader's analysis of the density", "program": "our DFT code", "known_error": "In our tests on over 100 crystals, our DFT code's and VASP's mean charges of an element differed by 0.01 e in the median, and by about 0.3 e at most, in perchlorates, where our DFT code's match a calculation with all the electrons."}, "notes": ["Sites are numbered by element in the order of the structure's list, and are given only where an element's atoms differ by 0.05 e or more.", "A Bader charge is not an oxidation state: in a salt it's usually smaller, and in an alloy it also counts how the atoms share the space.", "Our own script averages the atoms' charges, and gives any maximum of the density on a bond between two like atoms of a non-metal or metalloid to those atoms.", "Electrons between the atoms, as in an electride, count as an atom's unless the density has a maximum there.", "The values leave out spin–orbit coupling."], "caution": "The crystal's structure or ground state is in some doubt; see the notes after the results.", "values": {"mean_charges_e": {"La": 1.56, "Ag": -0.55, "Sn": -0.23}, "charges_of_unlike_sites_e": {"Ag1": -0.65, "Ag2": -0.44, "Sn1": -0.35, "Sn2": -0.12}, "mean_basin_volumes_Å3": {"La": 25.2, "Ag": 22.7, "Sn": 26.3}}, "structure": {"cell": {"a": 4.617, "b": 4.587, "c": 11.653, "beta": 91.05}, "sites": [["La", "2e", 0.2389, 0.25, 0.2592], ["Ag", "2e", 0.2799, 0.25, 0.8609], ["Ag", "2e", 0.743, 0.25, 0.5006], ["Sn", "2e", 0.2495, 0.25, 0.6333], ["Sn", "2e", 0.7722, 0.25, -0.0004]], "relaxed_in": "r²SCAN", "starting_structure": "a calculated one from the Open Quantum Materials Database"}, "ground_state": {"method": "r²SCAN", "program": "our DFT code", "energy_above_hull_meV_per_atom": 25, "magnetic_order": "none"}, "notes_on_the_results": {"notes": ["The remaining notes are on the crystal's structure and ground state.", "Another structure of this formula, one built by analogy with a form of LaAg₂Ge₂, in space group I4/mmm, lies 25 meV per atom below the crystal."]}, "run_times": {"this_property": ["Our DFT code, r²SCAN single point with Bader charges (10 atoms, 384 k-points): 30 s on 16 vCPUs (Intel Xeon)."]}}